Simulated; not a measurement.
{"formula": "CsRbMgF4", "space_group": "I4mm", "property": "Bader charges", "method": {"name": "r²SCAN, with Bader's analysis of the density", "program": "our DFT code", "known_error": "In our tests on over 100 crystals, our DFT code's and VASP's mean charges of an element differed by 0.01 e in the median, and by about 0.3 e at most, in perchlorates, where our DFT code's match a calculation with all the electrons."}, "notes": ["A Bader charge is not an oxidation state: in a salt it's usually smaller, and in an alloy it also counts how the atoms share the space.", "Our own script averages the atoms' charges, and gives any maximum of the density on a bond between two like atoms of a non-metal or metalloid to those atoms.", "The remaining notes are on the crystal's structure and ground state.", "The gap of a halide in r²SCAN is typically 25 to 35% too narrow, by our tests."], "values": {"mean_charges_e": {"Cs": 0.9, "Rb": 0.89, "Mg": 1.79, "F": -0.9}, "mean_basin_volumes_Å3": {"Cs": 32.2, "Rb": 25.2, "Mg": 4.6, "F": 15.0}}, "structure": {"cell": {"a": 4.117, "c": 14.399}, "sites": [["Cs", "2a", 0, 0, 0], ["Rb", "2a", 0, 0, 0.2964], ["Mg", "2a", 0, 0, 0.656], ["F", "2a", 0, 0, 0.5184], ["F", "2a", 0, 0, 0.7933], ["F", "4b", 0, 0.5, 0.1576]], "relaxed_in": "r²SCAN", "starting_structure": "a calculated one from the Alexandria database"}, "ground_state": {"method": "r²SCAN", "program": "our DFT code", "energy_above_hull_meV_per_atom": 9, "magnetic_order": "none"}, "run_times": {"this_property": ["Our DFT code, r²SCAN single point with Bader charges (7 atoms, 400 k-points): 12 s on 4 vCPUs (Intel Xeon)."]}}